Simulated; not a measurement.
{"material": "amorphous Ta₀.₈Sc₀.₂O₁.₉₇N₀.₂₂ on 4H-SiC", "family": "amorphous insulators on GaN and silicon carbide", "design": {"channel": "4H-SiC", "host": "Ta", "guest": "Sc", "share": 0.2, "nitrogen": 0.1}, "what": "one periodic stack of amorphous Ta₀.₈Sc₀.₂O₁.₉₇N₀.₂₂ and 4H-SiC(0001), with two interfaces", "formula": "Sc6Ta24C120H24N8O69Si120", "method": "Quenched from the melt with the learned potential PET-MAD, and partly relaxed in r²SCAN with the channel's inner planes held. The barriers use this stack's line-up, HSE06 edges for the channel, and dielectric-dependent PBE0 edges for the vibrating glass. The channel is two mirrored halves, whose backs are capped with hydrogen and face each other across a gap.", "check_against_measurements": {"summary": "Barriers for holes were compared with 18 photoemission values from three groups, mostly of simple oxides on GaN. A change of insulator within one group's values was 0.63 eV off, against 1.03 eV for predicting no change, but among the metal oxides alone it was hardly better than predicting no change. Barriers for electrons failed the same check (1.6 eV off, no better than no change), and oxynitrides, the interface's own dipole and the other properties are unchecked.", "properties": {"barrier for holes": {"bar": "missed, with an error in a change of 0.63 eV, where 0.5 was allowed and predicting no change gives 1.03", "least_change_taken_as_resolved": "0.65 eV"}}, "failed": {"barrier for electrons": "an error in a change of 1.63 eV, against a bar of 0.50 and 1.60 for predicting no change"}}, "known_limit": "Against 12 measured cases on GaN and SiC, ten of this method's conduction edges were within about 0.8 eV, as often high as low. MgO's was about 3 eV too low, and that of an oxide of Al and Ti 1.5 eV too high. So a change in the barrier for electrons between insulators was no better than predicting none.", "caveats": ["By our own rule, a cell is partly crystallised if its cations' strongest Bragg peak is over half a perfect crystal's. Glassy ones have 0.15 to 0.4 of it, and some lie between.", "The hybrid's gaps of these glasses can miss those of real films by about 2 eV either way. Silica's is 9.9 eV against a measured 8.9 (Afanas'ev and Stesmans, 2000), and MgO's barriers on GaN are 2.3 eV for holes and 0.1 for electrons, against a measured 1.2 and 2.8 (Supardan and colleagues, 2019)."], "quench_ps": 13.8, "partly_crystallised": false, "strongest_bragg_peak_of_the_cations": 0.329, "barriers_ev": {"electrons": 0.258, "holes": 1.439}, "r2scan_gap_at_one_k_point_ev": 2.455, "largest_force_left_ev_angstrom": 0.087, "structure_from_learned_potential": {"lattice_angstrom": [[9.228, 5.328, 0.0], [-9.228, 5.328, 0.0], [0.0, 0.0, 44.503]], "sites_fractional": [["Si", 0.0073, 0.5046, 0.618], ["Si", 0.168, 0.8369, 0.6149], ["Si", 0.9945, 0.0025, 0.6171], ["Si", 0.1763, 0.3395, 0.6179], ["Si", 0.3347, 0.6717, 0.6149], ["Si", 0.3308, 0.1654, 0.6147], ["Si", 0.5057, 0.5074, 0.6168], ["Si", 0.6666, 0.8341, 0.613], ["Si", 0.499, 0.0066, 0.6155], ["Si", 0.67, 0.338, 0.6171], ["Si", 0.8327, 0.6693, 0.6176], ["Si", 0.8324, 0.1681, 0.6156], ["C", 0.1669, 0.6696, 0.6013], ["C", 0.3331, 0.0023, 0.6004], ["C", 0.1646, 0.168, 0.6027], ["C", 0.3384, 0.505, 0.6017], ["C", 0.5009, 0.839, 0.6017], ["C", 0.5006, 0.3361, 0.6029], ["C", 0.6691, 0.6683, 0.6011], ["C", 0.8325, 0.0032, 0.6008], ["C", 0.6682, 0.171, 0.6018], ["C", 0.8381, 0.5045, 0.6037], ["C", 0.9986, 0.8364, 0.6032], ["C", 0.0036, 0.3352, 0.6038], ["Si", 0.1661, 0.6667, 0.5592], ["Si", 0.3333, 0.0003, 0.5586], ["Si", 0.1658, 0.1669, 0.5597], ["Si", 0.3342, 0.5004, 0.5595], ["Si", 0.4998, 0.8344, 0.5591], ["Si", 0.5001, 0.334, 0.5598], ["Si", 0.6669, 0.6663, 0.5589], ["Si", 0.8336, 0.001, 0.5588], ["Si", 0.667, 0.1675, 0.5593], ["Si", 0.8346, 0.5011, 0.5602], ["Si", 0.9993, 0.8337, 0.5599], ["Si", 0.0008, 0.3338, 0.5601], ["C", 0.1667, 0.5, 0.5452], ["C", 0.3333, 0.8333, 0.5452], ["C", 0.1667, 1.0, 0.5452], ["C", 0.3333, 0.3333, 0.5452], ["C", 0.5, 0.6667, 0.5452], ["C", 0.5, 0.1667, 0.5452], ["C", 0.6667, 0.5, 0.5452], ["C", 0.8333, 0.8333, 0.5452], ["C", 0.6667, 1.0, 0.5452], ["C", 0.8333, 0.3333, 0.5452], ["C", 0.0, 0.6667, 0.5452], ["C", 0.0, 0.1667, 0.5452], ["Si", 0.1667, 0.5, 0.5026], ["Si", 0.3333, 0.8333, 0.5026], ["Si", 0.1667, 1.0, 0.5026], ["Si", 0.3333, 0.3333, 0.5026], ["Si", 0.5, 0.6667, 0.5026], ["Si", 0.5, 0.1667, 0.5026], ["Si", 0.6667, 0.5, 0.5026], ["Si", 0.8333, 0.8333, 0.5026], ["Si", 0.6667, 1.0, 0.5026], ["Si", 0.8333, 0.3333, 0.5026], ["Si", 0.0, 0.6667, 0.5026], ["Si", 0.0, 0.1667, 0.5026], ["C", 0.1667, 0.6667, 0.4885], ["C", 0.3333, 0.0, 0.4885], ["C", 0.1667, 0.1667, 0.4885], ["C", 0.3333, 0.5, 0.4885], ["C", 0.5, 0.8333, 0.4885], ["C", 0.5, 0.3333, 0.4885], ["C", 0.6667, 0.6667, 0.4885], ["C", 0.8333, 0.0, 0.4885], ["C", 0.6667, 0.1667, 0.4885], ["C", 0.8333, 0.5, 0.4885], ["C", 0.0, 0.8333, 0.4885], ["C", 0.0, 0.3333, 0.4885], ["Si", 0.1667, 0.6667, 0.446], ["Si", 0.3333, 0.0, 0.446], ["Si", 0.1667, 0.1667, 0.446], ["Si", 0.3333, 0.5, 0.446], ["Si", 0.5, 0.8333, 0.446], ["Si", 0.5, 0.3333, 0.446], ["Si", 0.6667, 0.6667, 0.446], ["Si", 0.8333, 0.0, 0.446], ["Si", 0.6667, 0.1667, 0.446], ["Si", 0.8333, 0.5, 0.446], ["Si", 0.0, 0.8333, 0.446], ["Si", 0.0, 0.3333, 0.446], ["C", 1.0, 0.5, 0.432], ["C", 0.1667, 0.8333, 0.432], ["C", 0.0, 0.0, 0.432], ["C", 0.1667, 0.3333, 0.432], ["C", 0.3333, 0.6667, 0.432], ["C", 0.3333, 0.1667, 0.432], ["C", 0.5, 0.5, 0.432], ["C", 0.6667, 0.8333, 0.432], ["C", 0.5, 1.0, 0.432], ["C", 0.6667, 0.3333, 0.432], ["C", 0.8333, 0.6667, 0.432], ["C", 0.8333, 0.1667, 0.432], ["Si", 1.0, 0.5, 0.3895], ["Si", 0.1667, 0.8333, 0.3895], ["Si", 0.0, 0.0, 0.3895], ["Si", 0.1667, 0.3333, 0.3895], ["Si", 0.3333, 0.6667, 0.3895], ["Si", 0.3333, 0.1667, 0.3895], ["Si", 0.5, 0.5, 0.3895], ["Si", 0.6667, 0.8333, 0.3895], ["Si", 0.5, 1.0, 0.3895], ["Si", 0.6667, 0.3333, 0.3895], ["Si", 0.8333, 0.6667, 0.3895], ["Si", 0.8333, 0.1667, 0.3895], ["C", 0.1667, 0.6667, 0.3753], ["C", 0.3333, 0.0, 0.3753], ["C", 0.1667, 0.1667, 0.3753], ["C", 0.3333, 0.5, 0.3753], ["C", 0.5, 0.8333, 0.3753], ["C", 0.5, 0.3333, 0.3753], ["C", 0.6667, 0.6667, 0.3753], ["C", 0.8333, 0.0, 0.3753], ["C", 0.6667, 0.1667, 0.3753], ["C", 0.8333, 0.5, 0.3753], ["C", 0.0, 0.8333, 0.3753], ["C", 0.0, 0.3333, 0.3753], ["H", 0.1667, 0.6667, 0.3513], ["H", 0.3333, 0.0, 0.3513], ["H", 0.1667, 0.1667, 0.3513], ["H", 0.3333, 0.5, 0.3513], ["H", 0.5, 0.8333, 0.3513], ["H", 0.5, 0.3333, 0.3513], ["H", 0.6667, 0.6667, 0.3513], ["H", 0.8333, 0.0, 0.3513], ["H", 0.6667, 0.1667, 0.3513], ["H", 0.8333, 0.5, 0.3513], ["H", 0.0, 0.8333, 0.3513], ["H", 0.0, 0.3333, 0.3513], ["Si", 0.0012, 0.5019, 0.0005], ["Si", 0.1676, 0.8379, 0.0008], ["Si", 0.9993, 0.9996, 0.0018], ["Si", 0.1627, 0.3325, 0.0001], ["Si", 0.3362, 0.6678, 0.9998], ["Si", 0.3293, 0.1676, 0.002], ["Si", 0.4979, 0.4921, 0.9982], ["Si", 0.6678, 0.827, 0.9976], ["Si", 0.5003, 0.9955, 0.9985], ["Si", 0.6585, 0.3264, 0.9996], ["Si", 0.8334, 0.6633, 0.0003], ["Si", 0.8352, 0.1703, 0.9989], ["C", 0.1691, 0.6696, 0.0139], ["C", 0.3358, 0.0015, 0.0138], ["C", 0.1638, 0.1674, 0.0154], ["C", 0.3332, 0.4984, 0.0127], ["C", 0.5032, 0.832, 0.0133], ["C", 0.4977, 0.3309, 0.015], ["C", 0.6645, 0.6615, 0.0131], ["C", 0.8305, 0.9994, 0.0127], ["C", 0.6658, 0.1637, 0.0132], ["C", 0.8297, 0.4945, 0.0136], ["C", 0.999, 0.8322, 0.0151], ["C", 0.9989, 0.3342, 0.0144], ["Si", 0.1673, 0.6674, 0.0565], ["Si", 0.3342, 0.0002, 0.0565], ["Si", 0.1662, 0.1671, 0.0572], ["Si", 0.3337, 0.4998, 0.0559], ["Si", 0.5011, 0.8333, 0.056], ["Si", 0.5, 0.3334, 0.0569], ["Si", 0.6659, 0.6656, 0.0559], ["Si", 0.832, 0.9997, 0.056], ["Si", 0.6665, 0.166, 0.056], ["Si", 0.8323, 0.4987, 0.0563], ["Si", 0.9997, 0.8329, 0.057], ["Si", 0.9995, 0.3333, 0.0566], ["C", 0.1667, 0.5, 0.0706], ["C", 0.3333, 0.8333, 0.0706], ["C", 0.1667, 1.0, 0.0706], ["C", 0.3333, 0.3333, 0.0706], ["C", 0.5, 0.6667, 0.0706], ["C", 0.5, 0.1667, 0.0706], ["C", 0.6667, 0.5, 0.0706], ["C", 0.8333, 0.8333, 0.0706], ["C", 0.6667, 1.0, 0.0706], ["C", 0.8333, 0.3333, 0.0706], ["C", 0.0, 0.6667, 0.0706], ["C", 0.0, 0.1667, 0.0706], ["Si", 0.1667, 0.5, 0.1132], ["Si", 0.3333, 0.8333, 0.1132], ["Si", 0.1667, 1.0, 0.1132], ["Si", 0.3333, 0.3333, 0.1132], ["Si", 0.5, 0.6667, 0.1132], ["Si", 0.5, 0.1667, 0.1132], ["Si", 0.6667, 0.5, 0.1132], ["Si", 0.8333, 0.8333, 0.1132], ["Si", 0.6667, 1.0, 0.1132], ["Si", 0.8333, 0.3333, 0.1132], ["Si", 0.0, 0.6667, 0.1132], ["Si", 0.0, 0.1667, 0.1132], ["C", 0.1667, 0.6667, 0.1273], ["C", 0.3333, 0.0, 0.1273], ["C", 0.1667, 0.1667, 0.1273], ["C", 0.3333, 0.5, 0.1273], ["C", 0.5, 0.8333, 0.1273], ["C", 0.5, 0.3333, 0.1273], ["C", 0.6667, 0.6667, 0.1273], ["C", 0.8333, 0.0, 0.1273], ["C", 0.6667, 0.1667, 0.1273], ["C", 0.8333, 0.5, 0.1273], ["C", 0.0, 0.8333, 0.1273], ["C", 0.0, 0.3333, 0.1273], ["Si", 0.1667, 0.6667, 0.1697], ["Si", 0.3333, 0.0, 0.1697], ["Si", 0.1667, 0.1667, 0.1697], ["Si", 0.3333, 0.5, 0.1697], ["Si", 0.5, 0.8333, 0.1697], ["Si", 0.5, 0.3333, 0.1697], ["Si", 0.6667, 0.6667, 0.1697], ["Si", 0.8333, 0.0, 0.1697], ["Si", 0.6667, 0.1667, 0.1697], ["Si", 0.8333, 0.5, 0.1697], ["Si", 0.0, 0.8333, 0.1697], ["Si", 0.0, 0.3333, 0.1697], ["C", 1.0, 0.5, 0.1838], ["C", 0.1667, 0.8333, 0.1838], ["C", 0.0, 0.0, 0.1838], ["C", 0.1667, 0.3333, 0.1838], ["C", 0.3333, 0.6667, 0.1838], ["C", 0.3333, 0.1667, 0.1838], ["C", 0.5, 0.5, 0.1838], ["C", 0.6667, 0.8333, 0.1838], ["C", 0.5, 1.0, 0.1838], ["C", 0.6667, 0.3333, 0.1838], ["C", 0.8333, 0.6667, 0.1838], ["C", 0.8333, 0.1667, 0.1838], ["Si", 1.0, 0.5, 0.2263], ["Si", 0.1667, 0.8333, 0.2263], ["Si", 0.0, 0.0, 0.2263], ["Si", 0.1667, 0.3333, 0.2263], ["Si", 0.3333, 0.6667, 0.2263], ["Si", 0.3333, 0.1667, 0.2263], ["Si", 0.5, 0.5, 0.2263], ["Si", 0.6667, 0.8333, 0.2263], ["Si", 0.5, 1.0, 0.2263], ["Si", 0.6667, 0.3333, 0.2263], ["Si", 0.8333, 0.6667, 0.2263], ["Si", 0.8333, 0.1667, 0.2263], ["C", 0.1667, 0.6667, 0.2405], ["C", 0.3333, 0.0, 0.2405], ["C", 0.1667, 0.1667, 0.2405], ["C", 0.3333, 0.5, 0.2405], ["C", 0.5, 0.8333, 0.2405], ["C", 0.5, 0.3333, 0.2405], ["C", 0.6667, 0.6667, 0.2405], ["C", 0.8333, 0.0, 0.2405], ["C", 0.6667, 0.1667, 0.2405], ["C", 0.8333, 0.5, 0.2405], ["C", 0.0, 0.8333, 0.2405], ["C", 0.0, 0.3333, 0.2405], ["H", 0.1667, 0.6667, 0.2645], ["H", 0.3333, 0.0, 0.2645], ["H", 0.1667, 0.1667, 0.2645], ["H", 0.3333, 0.5, 0.2645], ["H", 0.5, 0.8333, 0.2645], ["H", 0.5, 0.3333, 0.2645], ["H", 0.6667, 0.6667, 0.2645], ["H", 0.8333, 0.0, 0.2645], ["H", 0.6667, 0.1667, 0.2645], ["H", 0.8333, 0.5, 0.2645], ["H", 0.0, 0.8333, 0.2645], ["H", 0.0, 0.3333, 0.2645], ["O", 0.008, 0.0046, 0.9655], ["O", 0.9827, 0.2182, 0.8226], ["Ta", 0.011, 0.6745, 0.9389], ["O", 0.4888, 0.0252, 0.652], ["O", 0.7566, 0.2254, 0.7271], ["O", 0.2723, 0.6774, 0.8623], ["O", 0.5046, 0.9862, 0.9614], ["O", 0.6864, 0.5976, 0.9082], ["Ta", 0.7831, 0.7574, 0.9296], ["O", 0.6332, 0.9925, 0.6957], ["O", 0.0573, 0.3704, 0.7071], ["O", 0.9343, 0.5467, 0.9064], ["O", 0.7728, 0.9697, 0.7923], ["Ta", 0.1977, 0.5092, 0.6773], ["O", 0.6066, 0.2973, 0.9064], ["O", 0.3355, 0.7375, 0.7542], ["O", 0.1841, 0.8551, 0.6514], ["O", 0.6145, 0.8452, 0.852], ["N", 0.6507, 0.3823, 0.7565], ["N", 0.5467, 0.9713, 0.9059], ["O", 0.3514, 0.6824, 0.963], ["O", 0.4346, 0.241, 0.8437], ["O", 0.6264, 0.2993, 0.9629], ["Ta", 0.3461, 0.1057, 0.808], ["Ta", 0.008, 0.7819, 0.8174], ["O", 0.3952, 0.429, 0.776], ["N", 0.4013, 0.1483, 0.7651], ["N", 0.8499, 0.7065, 0.72], ["O", 0.4194, 0.3741, 0.8994], ["O", 0.5526, 0.1132, 0.8053], ["Ta", 0.4639, 0.3047, 0.9331], ["O", 0.037, 0.2334, 0.7665], ["O", 0.6431, 0.775, 0.7045], ["Ta", 0.5654, 0.392, 0.868], ["O", 0.9733, 0.9332, 0.828], ["O", 0.3184, 0.152, 0.652], ["O", 0.1538, 0.5235, 0.7964], ["O", 0.9605, 0.0013, 0.6535], ["O", 0.4685, 0.1658, 0.6996], ["Sc", 0.6536, 0.1909, 0.6827], ["O", 0.0375, 0.5089, 0.6546], ["O", 0.106, 0.4339, 0.9052], ["O", 0.5617, 0.9734, 0.7529], ["O", 0.1656, 0.8522, 0.9637], ["Ta", 0.6074, 0.1838, 0.7629], ["O", 0.5678, 0.5584, 0.8541], ["Ta", 0.4341, 0.6434, 0.8542], ["O", 0.3131, 0.1738, 0.9654], ["Ta", 0.0827, 0.5803, 0.877], ["O", 0.9081, 0.019, 0.7122], ["O", 0.3273, 0.103, 0.9165], ["O", 0.1412, 0.3293, 0.9635], ["O", 0.7236, 0.1107, 0.8464], ["O", 0.3526, 0.6145, 0.7064], ["Sc", 0.3809, 0.3308, 0.6791], ["O", 0.6763, 0.338, 0.6534], ["N", 0.8501, 0.6657, 0.9622], ["N", 0.2139, 0.3638, 0.6564], ["O", 0.973, 0.4992, 0.7473], ["Ta", 0.4024, 0.7869, 0.926], ["O", 0.4457, 0.6762, 0.9005], ["O", 0.817, 0.6697, 0.6547], ["O", 0.0883, 0.1529, 0.9148], ["O", 0.8093, 0.281, 0.7861], ["O", 0.0058, 0.9406, 0.7672], ["Ta", 0.4786, 0.8188, 0.7208], ["O", 0.4916, 0.4606, 0.9618], ["Ta", 0.827, 0.2942, 0.8288], ["O", 0.2002, 0.163, 0.8049], ["O", 0.6712, 0.8281, 0.6499], ["Ta", 0.6908, 0.6372, 0.6889], ["Sc", 0.66, 0.162, 0.9339], ["O", 0.3527, 0.8636, 0.7017], ["Ta", 0.9705, 0.0675, 0.7986], ["N", 0.9989, 0.8369, 0.9169], ["Sc", 0.5977, 0.9432, 0.8116], ["Ta", 0.3154, 0.9937, 0.68], ["Ta", 0.703, 0.9939, 0.8832], ["Ta", 0.1401, 0.0191, 0.9333], ["O", 0.1626, 0.964, 0.7074], ["O", 0.2114, 0.7328, 0.9152], ["O", 0.8314, 0.1843, 0.9051], ["Ta", 0.2466, 0.7183, 0.7901], ["O", 0.3277, 0.6714, 0.6511], ["O", 0.7231, 0.3783, 0.8462], ["O", 0.5252, 0.5185, 0.654], ["O", 0.5624, 0.467, 0.7084], ["O", 0.792, 0.9089, 0.9037], ["Sc", 0.2164, 0.3731, 0.8014], ["Ta", 0.445, 0.338, 0.7475], ["O", 0.0129, 0.5216, 0.964], ["O", 0.8436, 0.1919, 0.9614], ["Ta", 0.7893, 0.9806, 0.6767], ["O", 0.3048, 0.4637, 0.8398], ["N", 0.2462, 0.9028, 0.8135], ["Ta", 0.0183, 0.2721, 0.9285], ["O", 0.0228, 0.6938, 0.8527], ["O", 0.4204, 0.7434, 0.8139], ["O", 0.6746, 0.8077, 0.9608], ["O", 0.8288, 0.6489, 0.8016], ["Sc", 0.8486, 0.5804, 0.7604], ["O", 0.0661, 0.7164, 0.7799], ["Ta", 0.9865, 0.907, 0.7266], ["O", 0.2955, 0.2808, 0.7186], ["O", 0.9929, 0.4289, 0.8497], ["O", 0.8116, 0.1481, 0.6539], ["Ta", 0.9505, 0.3219, 0.742]]}, "structure_after_r2scan": {"lattice_angstrom": [[9.228, 5.328, 0.0], [-9.228, 5.328, 0.0], [0.0, 0.0, 44.503]], "sites_fractional": [["Si", 0.0052, 0.5027, 0.6175], ["Si", 0.1676, 0.8353, 0.6148], ["Si", 0.9949, 0.001, 0.6166], ["Si", 0.1744, 0.3378, 0.6171], ["Si", 0.3333, 0.6691, 0.6148], ["Si", 0.3308, 0.164, 0.6151], ["Si", 0.5044, 0.505, 0.6163], ["Si", 0.666, 0.8319, 0.613], ["Si", 0.4981, 0.0043, 0.6154], ["Si", 0.6689, 0.3355, 0.6173], ["Si", 0.8319, 0.6671, 0.6174], ["Si", 0.8315, 0.1662, 0.6153], ["C", 0.1661, 0.6681, 0.6012], ["C", 0.3328, 0.0011, 0.6004], ["C", 0.165, 0.1667, 0.6026], ["C", 0.3374, 0.5034, 0.6014], ["C", 0.5003, 0.8368, 0.6019], ["C", 0.5, 0.3341, 0.6029], ["C", 0.6684, 0.6668, 0.6009], ["C", 0.8317, 0.0014, 0.6007], ["C", 0.6673, 0.169, 0.6018], ["C", 0.8364, 0.5023, 0.6035], ["C", 0.9983, 0.8346, 0.6031], ["C", 0.002, 0.3334, 0.6034], ["Si", 0.1659, 0.6665, 0.5592], ["Si", 0.3333, 0.0003, 0.5587], ["Si", 0.166, 0.1666, 0.5597], ["Si", 0.3341, 0.5003, 0.5593], ["Si", 0.4997, 0.834, 0.5591], ["Si", 0.5, 0.3334, 0.5598], ["Si", 0.6668, 0.666, 0.5589], ["Si", 0.8333, 0.0006, 0.5587], ["Si", 0.6668, 0.1671, 0.5594], ["Si", 0.8343, 0.5006, 0.5602], ["Si", 0.9992, 0.8333, 0.5598], ["Si", 0.0004, 0.3333, 0.56], ["C", 0.1667, 0.5, 0.5452], ["C", 0.3333, 0.8333, 0.5452], ["C", 0.1667, 1.0, 0.5452], ["C", 0.3333, 0.3333, 0.5452], ["C", 0.5, 0.6667, 0.5452], ["C", 0.5, 0.1667, 0.5452], ["C", 0.6667, 0.5, 0.5452], ["C", 0.8333, 0.8333, 0.5452], ["C", 0.6667, 1.0, 0.5452], ["C", 0.8333, 0.3333, 0.5452], ["C", 0.0, 0.6667, 0.5452], ["C", 0.0, 0.1667, 0.5452], ["Si", 0.1667, 0.5, 0.5026], ["Si", 0.3333, 0.8333, 0.5026], ["Si", 0.1667, 1.0, 0.5026], ["Si", 0.3333, 0.3333, 0.5026], ["Si", 0.5, 0.6667, 0.5026], ["Si", 0.5, 0.1667, 0.5026], ["Si", 0.6667, 0.5, 0.5026], ["Si", 0.8333, 0.8333, 0.5026], ["Si", 0.6667, 1.0, 0.5026], ["Si", 0.8333, 0.3333, 0.5026], ["Si", 0.0, 0.6667, 0.5026], ["Si", 0.0, 0.1667, 0.5026], ["C", 0.1667, 0.6667, 0.4885], ["C", 0.3333, 0.0, 0.4885], ["C", 0.1667, 0.1667, 0.4885], ["C", 0.3333, 0.5, 0.4885], ["C", 0.5, 0.8333, 0.4885], ["C", 0.5, 0.3333, 0.4885], ["C", 0.6667, 0.6667, 0.4885], ["C", 0.8333, 0.0, 0.4885], ["C", 0.6667, 0.1667, 0.4885], ["C", 0.8333, 0.5, 0.4885], ["C", 0.0, 0.8333, 0.4885], ["C", 0.0, 0.3333, 0.4885], ["Si", 0.1667, 0.6667, 0.446], ["Si", 0.3333, 0.0, 0.446], ["Si", 0.1667, 0.1667, 0.446], ["Si", 0.3333, 0.5, 0.446], ["Si", 0.5, 0.8333, 0.446], ["Si", 0.5, 0.3333, 0.446], ["Si", 0.6667, 0.6667, 0.446], ["Si", 0.8333, 0.0, 0.446], ["Si", 0.6667, 0.1667, 0.446], ["Si", 0.8333, 0.5, 0.446], ["Si", 0.0, 0.8333, 0.446], ["Si", 0.0, 0.3333, 0.446], ["C", 1.0, 0.5, 0.432], ["C", 0.1667, 0.8333, 0.432], ["C", 0.0, 0.0, 0.432], ["C", 0.1667, 0.3333, 0.432], ["C", 0.3333, 0.6667, 0.432], ["C", 0.3333, 0.1667, 0.432], ["C", 0.5, 0.5, 0.432], ["C", 0.6667, 0.8333, 0.432], ["C", 0.5, 1.0, 0.432], ["C", 0.6667, 0.3333, 0.432], ["C", 0.8333, 0.6667, 0.432], ["C", 0.8333, 0.1667, 0.432], ["Si", 1.0, 0.5, 0.3895], ["Si", 0.1667, 0.8333, 0.3895], ["Si", 0.0, 0.0, 0.3895], ["Si", 0.1667, 0.3333, 0.3895], ["Si", 0.3333, 0.6667, 0.3895], ["Si", 0.3333, 0.1667, 0.3895], ["Si", 0.5, 0.5, 0.3895], ["Si", 0.6667, 0.8333, 0.3895], ["Si", 0.5, 1.0, 0.3895], ["Si", 0.6667, 0.3333, 0.3895], ["Si", 0.8333, 0.6667, 0.3895], ["Si", 0.8333, 0.1667, 0.3895], ["C", 0.1667, 0.6667, 0.3753], ["C", 0.3333, 0.0, 0.3753], ["C", 0.1667, 0.1667, 0.3753], ["C", 0.3333, 0.5, 0.3753], ["C", 0.5, 0.8333, 0.3753], ["C", 0.5, 0.3333, 0.3753], ["C", 0.6667, 0.6667, 0.3753], ["C", 0.8333, 0.0, 0.3753], ["C", 0.6667, 0.1667, 0.3753], ["C", 0.8333, 0.5, 0.3753], ["C", 0.0, 0.8333, 0.3753], ["C", 0.0, 0.3333, 0.3753], ["H", 0.1667, 0.6667, 0.3513], ["H", 0.3333, 0.0, 0.3513], ["H", 0.1667, 0.1667, 0.3513], ["H", 0.3333, 0.5, 0.3513], ["H", 0.5, 0.8333, 0.3513], ["H", 0.5, 0.3333, 0.3513], ["H", 0.6667, 0.6667, 0.3513], ["H", 0.8333, 0.0, 0.3513], ["H", 0.6667, 0.1667, 0.3513], ["H", 0.8333, 0.5, 0.3513], ["H", 0.0, 0.8333, 0.3513], ["H", 0.0, 0.3333, 0.3513], ["Si", 0.0013, 0.5012, 0.0004], ["Si", 0.1675, 0.837, 0.0009], ["Si", 0.999, 0.9984, 0.0016], ["Si", 0.1627, 0.3316, 0.0003], ["Si", 0.3356, 0.6665, 1.0], ["Si", 0.3292, 0.1669, 0.002], ["Si", 0.4978, 0.4914, 0.9983], ["Si", 0.6671, 0.8265, 0.9979], ["Si", 0.4998, 0.9944, 0.9986], ["Si", 0.6587, 0.3255, 0.9996], ["Si", 0.8339, 0.6627, 0.0002], ["Si", 0.8353, 0.1693, 0.9991], ["C", 0.1688, 0.6688, 0.0139], ["C", 0.3355, 0.0008, 0.0137], ["C", 0.1634, 0.1662, 0.0153], ["C", 0.3331, 0.4976, 0.0127], ["C", 0.5026, 0.831, 0.0135], ["C", 0.4979, 0.3302, 0.015], ["C", 0.6648, 0.661, 0.013], ["C", 0.8307, 0.9986, 0.0127], ["C", 0.6657, 0.1629, 0.0131], ["C", 0.8298, 0.4937, 0.0135], ["C", 0.9991, 0.8317, 0.0151], ["C", 0.9991, 0.3339, 0.0144], ["Si", 0.1672, 0.6672, 0.0565], ["Si", 0.3341, 0.0001, 0.0565], ["Si", 0.166, 0.1668, 0.0571], ["Si", 0.3336, 0.4995, 0.056], ["Si", 0.501, 0.8331, 0.0561], ["Si", 0.5, 0.3332, 0.0568], ["Si", 0.6659, 0.6653, 0.0559], ["Si", 0.8321, 0.9996, 0.056], ["Si", 0.6665, 0.1658, 0.0561], ["Si", 0.8322, 0.4984, 0.0562], ["Si", 0.9998, 0.8329, 0.0569], ["Si", 0.9995, 0.3333, 0.0566], ["C", 0.1667, 0.5, 0.0706], ["C", 0.3333, 0.8333, 0.0706], ["C", 0.1667, 1.0, 0.0706], ["C", 0.3333, 0.3333, 0.0706], ["C", 0.5, 0.6667, 0.0706], ["C", 0.5, 0.1667, 0.0706], ["C", 0.6667, 0.5, 0.0706], ["C", 0.8333, 0.8333, 0.0706], ["C", 0.6667, 1.0, 0.0706], ["C", 0.8333, 0.3333, 0.0706], ["C", 0.0, 0.6667, 0.0706], ["C", 0.0, 0.1667, 0.0706], ["Si", 0.1667, 0.5, 0.1132], ["Si", 0.3333, 0.8333, 0.1132], ["Si", 0.1667, 1.0, 0.1132], ["Si", 0.3333, 0.3333, 0.1132], ["Si", 0.5, 0.6667, 0.1132], ["Si", 0.5, 0.1667, 0.1132], ["Si", 0.6667, 0.5, 0.1132], ["Si", 0.8333, 0.8333, 0.1132], ["Si", 0.6667, 1.0, 0.1132], ["Si", 0.8333, 0.3333, 0.1132], ["Si", 0.0, 0.6667, 0.1132], ["Si", 0.0, 0.1667, 0.1132], ["C", 0.1667, 0.6667, 0.1273], ["C", 0.3333, 0.0, 0.1273], ["C", 0.1667, 0.1667, 0.1273], ["C", 0.3333, 0.5, 0.1273], ["C", 0.5, 0.8333, 0.1273], ["C", 0.5, 0.3333, 0.1273], ["C", 0.6667, 0.6667, 0.1273], ["C", 0.8333, 0.0, 0.1273], ["C", 0.6667, 0.1667, 0.1273], ["C", 0.8333, 0.5, 0.1273], ["C", 0.0, 0.8333, 0.1273], ["C", 0.0, 0.3333, 0.1273], ["Si", 0.1667, 0.6667, 0.1697], ["Si", 0.3333, 0.0, 0.1697], ["Si", 0.1667, 0.1667, 0.1697], ["Si", 0.3333, 0.5, 0.1697], ["Si", 0.5, 0.8333, 0.1697], ["Si", 0.5, 0.3333, 0.1697], ["Si", 0.6667, 0.6667, 0.1697], ["Si", 0.8333, 0.0, 0.1697], ["Si", 0.6667, 0.1667, 0.1697], ["Si", 0.8333, 0.5, 0.1697], ["Si", 0.0, 0.8333, 0.1697], ["Si", 0.0, 0.3333, 0.1697], ["C", 1.0, 0.5, 0.1838], ["C", 0.1667, 0.8333, 0.1838], ["C", 0.0, 0.0, 0.1838], ["C", 0.1667, 0.3333, 0.1838], ["C", 0.3333, 0.6667, 0.1838], ["C", 0.3333, 0.1667, 0.1838], ["C", 0.5, 0.5, 0.1838], ["C", 0.6667, 0.8333, 0.1838], ["C", 0.5, 1.0, 0.1838], ["C", 0.6667, 0.3333, 0.1838], ["C", 0.8333, 0.6667, 0.1838], ["C", 0.8333, 0.1667, 0.1838], ["Si", 1.0, 0.5, 0.2263], ["Si", 0.1667, 0.8333, 0.2263], ["Si", 0.0, 0.0, 0.2263], ["Si", 0.1667, 0.3333, 0.2263], ["Si", 0.3333, 0.6667, 0.2263], ["Si", 0.3333, 0.1667, 0.2263], ["Si", 0.5, 0.5, 0.2263], ["Si", 0.6667, 0.8333, 0.2263], ["Si", 0.5, 1.0, 0.2263], ["Si", 0.6667, 0.3333, 0.2263], ["Si", 0.8333, 0.6667, 0.2263], ["Si", 0.8333, 0.1667, 0.2263], ["C", 0.1667, 0.6667, 0.2405], ["C", 0.3333, 0.0, 0.2405], ["C", 0.1667, 0.1667, 0.2405], ["C", 0.3333, 0.5, 0.2405], ["C", 0.5, 0.8333, 0.2405], ["C", 0.5, 0.3333, 0.2405], ["C", 0.6667, 0.6667, 0.2405], ["C", 0.8333, 0.0, 0.2405], ["C", 0.6667, 0.1667, 0.2405], ["C", 0.8333, 0.5, 0.2405], ["C", 0.0, 0.8333, 0.2405], ["C", 0.0, 0.3333, 0.2405], ["H", 0.1667, 0.6667, 0.2645], ["H", 0.3333, 0.0, 0.2645], ["H", 0.1667, 0.1667, 0.2645], ["H", 0.3333, 0.5, 0.2645], ["H", 0.5, 0.8333, 0.2645], ["H", 0.5, 0.3333, 0.2645], ["H", 0.6667, 0.6667, 0.2645], ["H", 0.8333, 0.0, 0.2645], ["H", 0.6667, 0.1667, 0.2645], ["H", 0.8333, 0.5, 0.2645], ["H", 0.0, 0.8333, 0.2645], ["H", 0.0, 0.3333, 0.2645], ["O", 0.0043, 0.9993, 0.965], ["O", 0.9835, 0.2071, 0.8226], ["Ta", 0.0125, 0.6737, 0.9388], ["O", 0.4881, 0.0219, 0.652], ["O", 0.7609, 0.2149, 0.7269], ["O", 0.2733, 0.6701, 0.8616], ["O", 0.5041, 0.9839, 0.9616], ["O", 0.6885, 0.6028, 0.9093], ["Ta", 0.7859, 0.7604, 0.9308], ["O", 0.6312, 0.9822, 0.6945], ["O", 0.0547, 0.3544, 0.7062], ["O", 0.9366, 0.5489, 0.9056], ["O", 0.7708, 0.9612, 0.7923], ["Ta", 0.1903, 0.5038, 0.6768], ["O", 0.6088, 0.295, 0.9062], ["O", 0.3425, 0.7262, 0.7544], ["O", 0.1835, 0.852, 0.6511], ["O", 0.6159, 0.8383, 0.8527], ["N", 0.65, 0.3691, 0.7538], ["N", 0.5501, 0.9653, 0.9061], ["O", 0.3483, 0.677, 0.9632], ["O", 0.4342, 0.2304, 0.8439], ["O", 0.6266, 0.297, 0.9627], ["Ta", 0.3471, 0.0944, 0.8084], ["Ta", 0.0087, 0.7712, 0.8161], ["O", 0.3952, 0.4175, 0.7754], ["N", 0.4018, 0.1383, 0.7653], ["N", 0.847, 0.6955, 0.7194], ["O", 0.4226, 0.3702, 0.8992], ["O", 0.5525, 0.103, 0.8052], ["Ta", 0.4665, 0.3037, 0.9336], ["O", 0.0374, 0.2185, 0.7663], ["O", 0.6339, 0.7592, 0.7046], ["Ta", 0.5653, 0.3824, 0.8678], ["O", 0.9703, 0.9194, 0.8275], ["O", 0.321, 0.1514, 0.6526], ["O", 0.1531, 0.5087, 0.7954], ["O", 0.9629, 0.001, 0.653], ["O", 0.4702, 0.1517, 0.7011], ["Sc", 0.6538, 0.1851, 0.6827], ["O", 0.0316, 0.5046, 0.6542], ["O", 0.1049, 0.4292, 0.9054], ["O", 0.5575, 0.9695, 0.7505], ["O", 0.1668, 0.8506, 0.9635], ["Ta", 0.6077, 0.1723, 0.7628], ["O", 0.5699, 0.5499, 0.8539], ["Ta", 0.4355, 0.6364, 0.8547], ["O", 0.3131, 0.1739, 0.9653], ["Ta", 0.0845, 0.5737, 0.877], ["O", 0.9025, 0.0025, 0.7121], ["O", 0.3301, 0.1006, 0.9169], ["O", 0.1424, 0.3266, 0.9636], ["O", 0.7242, 0.1045, 0.8465], ["O", 0.345, 0.6015, 0.7057], ["Sc", 0.3712, 0.33, 0.6787], ["O", 0.6747, 0.3328, 0.6537], ["N", 0.8524, 0.6636, 0.9621], ["N", 0.2086, 0.3606, 0.6556], ["O", 0.9773, 0.49, 0.7454], ["Ta", 0.4041, 0.7823, 0.9265], ["O", 0.443, 0.6692, 0.9007], ["O", 0.8154, 0.6647, 0.6544], ["O", 0.0903, 0.151, 0.9148], ["O", 0.8114, 0.2752, 0.7859], ["O", 0.0027, 0.9255, 0.7676], ["Ta", 0.4766, 0.8091, 0.7198], ["O", 0.4923, 0.4598, 0.9618], ["Ta", 0.8304, 0.2878, 0.8288], ["O", 0.2001, 0.1508, 0.805], ["O", 0.673, 0.8248, 0.65], ["Ta", 0.6867, 0.6265, 0.6886], ["Sc", 0.6601, 0.1565, 0.9342], ["O", 0.3476, 0.8498, 0.7006], ["Ta", 0.9694, 0.0562, 0.7985], ["N", 0.0027, 0.8356, 0.9165], ["Sc", 0.5982, 0.9339, 0.8132], ["Ta", 0.3153, 0.9873, 0.6803], ["Ta", 0.7081, 0.9917, 0.8835], ["Ta", 0.1418, 0.0164, 0.9334], ["O", 0.1596, 0.9529, 0.707], ["O", 0.2151, 0.7295, 0.9144], ["O", 0.8317, 0.1806, 0.9052], ["Ta", 0.2471, 0.7041, 0.7897], ["O", 0.3238, 0.6647, 0.6509], ["O", 0.7239, 0.3691, 0.8458], ["O", 0.5223, 0.5138, 0.6535], ["O", 0.556, 0.4567, 0.7078], ["O", 0.8001, 0.9096, 0.9034], ["Sc", 0.2182, 0.3601, 0.8021], ["Ta", 0.4433, 0.3249, 0.747], ["O", 0.0142, 0.5205, 0.9638], ["O", 0.8437, 0.1888, 0.9615], ["Ta", 0.7922, 0.9784, 0.676], ["O", 0.3069, 0.456, 0.8401], ["N", 0.2478, 0.8918, 0.8131], ["Ta", 0.019, 0.2679, 0.9291], ["O", 0.0245, 0.6819, 0.851], ["O", 0.4222, 0.7324, 0.8139], ["O", 0.6724, 0.8078, 0.9609], ["O", 0.8308, 0.6331, 0.8006], ["Sc", 0.8481, 0.5632, 0.7595], ["O", 0.0701, 0.706, 0.7788], ["Ta", 0.9847, 0.8951, 0.7268], ["O", 0.2922, 0.2659, 0.7184], ["O", 0.9949, 0.418, 0.8504], ["O", 0.812, 0.1455, 0.6536], ["Ta", 0.9534, 0.3111, 0.7416]]}, "definitions": "The barrier for holes is the channel's valence edge less the insulator's, and that for electrons is the insulator's conduction edge less the channel's. By our own rule, the glass's valence edge passes over one filled level for every 20 anions, which in oxides usually puts it 0.2 to 0.7 eV under the highest, and with nitrogen can put it further. Its conduction edge passes over up to as many empty levels that are spread over fewer than ten atoms.", "run_times": ["r²SCAN and HSE06 on the channel's crystal (8 atoms): 8 s on 16 vCPUs (Intel Xeon).", "melt, quench and vibrations of the glass with PET-MAD, 6 runs (99 atoms): 688 to 2,111 s each on 4 vCPUs (AMD EPYC, Intel Xeon).", "r²SCAN relaxation of the glass in the DFT code, 6 runs (99 atoms): 263 to 852 s each on 16 vCPUs (Intel Xeon).", "levels of the glass in the DFT code, once with HSE06 and twice with dielectric-dependent PBE0, 6 runs (99 atoms): 327 to 573 s each on 16 vCPUs (Intel Xeon).", "melt and quench of the insulator on the channel with PET-MAD, 10 runs (275 atoms): 857 to 1,807 s each on 16 vCPUs (AMD EPYC, Intel Xeon).", "r²SCAN relaxation of the stack in the DFT code, 10 runs (371 atoms): 196 to 409 s each on 16 vCPUs (Intel Xeon)."]}